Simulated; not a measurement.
{"formula": "Sr4PdO6", "space_group": "R-3c", "property": "core-level shift in X-ray photoemission", "of": {"line": "O 1s", "reference": "IrO₂, in space group 136"}, "method": {"name": "r²SCAN without spin–orbit coupling, with a core electron taken out of one atom in a supercell of 44 atoms, and the valence electrons relaxed (ΔSCF). Our own script subtracts the reference crystal's result", "program": "VASP 6.6.1, with our DFT code and pydefect 0.10.1 for a charged supercell's images", "known_error": "In our tests on 16 lines of oxides with a gap, 11 shifts were 0.4 to 1.5 eV above the measured ones, by 1.1 on average, and the others, which were Ti's and those of the narrow-gap Bi₂O₂Se, were up to 0.8 below them."}, "notes": ["The hole leaves the supercell charged. The screening part includes a correction of +0.53 eV for its periodic images, with the electrons' permittivity of 4.5 to 4.7 that our DFT code gives in r²SCAN.", "Counted from the valence band's top, as the known error's measurements of such crystals are too, a shift tells as much of that top as of the atom's charge. Counted from the Fermi level, as most spectra are, the line would lie higher by up to that top's real distance from the conduction band. The top is r²SCAN's, whose error differs between kinds of state, so a small shift between two crystals with unlike tops may be the functional's.", "A positive shift is a higher binding energy than the reference's. The initial-state part is from the level's depth in the ground state, and the screening part is positive where the hole is screened less well than in the reference. Satellites, vibrations and surfaces are left out.", "The level's depth is from the crystal's own cell, and the screening part from two runs of the supercell with the same settings, with the hole and without. There the hole's atom is a species of its own, and the others may have softer PAW files.", "The reference was calculated at its measured structure.", "The remaining notes are on the crystal's structure and ground state.", "In our tests on compounds of Rh, Ir, Pd, Pt or Au with oxygen or a halogen, the gap in r²SCAN was typically 30 to 50% narrower than HSE06's, which may itself be too wide."], "structure": {"cell": {"a": 9.725, "c": 11.901}, "sites": [["Sr", "6a", 0, 0, 0.25], ["Sr", "18e", 0.3696, 0, 0.25], ["Pd", "6b", 0, 0, 0], ["O", "36f", 0.0271, 0.1848, 0.4004]], "relaxed_in": "r²SCAN", "starting_structure": "a calculated one from the Materials Project"}, "values": {"binding_energy_from_the_valence_band_top_eV": 527.92, "binding_energy_shift_eV": -2.08, "initial_state_part_eV": -3.12, "screening_part_eV": 1.04, "counted_from": "the valence band's top", "reference_counted_from": "the Fermi level"}, "ground_state": {"method": "r²SCAN", "program": "our DFT code", "energy_above_hull_meV_per_atom": 0, "magnetic_order": "none"}, "run_times": {"this_property": ["Our DFT code, r²SCAN DFPT permittivity and Born charges with their ground state (22 atoms, 54 k-points, 96-point k-mesh for the field's response in a reduced basis): 74 s on one H100 GPU.", "pydefect, image-charge correction: 2 s on 4 vCPUs (AMD EPYC).", "Its runs, timed or not, include those on its reference."]}}